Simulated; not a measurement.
{"formula": "La3Co2B2N3", "space_group": "I4/mmm", "property": "surface energy and work function", "of": {"face": "(0 0 1)", "terminations": ["N, with La at 0.11 Å beneath it as cut", "LaN, with N at 2.55 Å beneath it as cut"]}, "method": {"name": "r²SCAN on a slab", "program": "dft", "known_error": "In our r²SCAN tests, work functions were 0.2 eV too low on average and up to 0.7 (37 faces of 16 crystals), and five elements' mean surface energies within 21% of measurement; compounds' are untested."}, "notes": ["The surface stress is rough: in our test on one face of a metal, it went from 0.8 to 1.9 N/m with the mesh and the thickness.", "The slab's two sides differ, so its energy and stress are their means, and any pair of numbers is in the order of the terminations.", "The slab is bare and stoichiometric. A learned potential (PET-OMat) chose its cut and starting positions, from which r²SCAN relaxed it, with its middle held. A reconstruction may have been missed, and no other thickness was tried.", "The remaining notes are on the crystal's structure and ground state.", "r²SCAN puts the magnetic metals Cr, Fe and Co too low in energy beside many of their compounds, so this crystal's energy above the hull may be too high."], "values": {"mean_surface_energy_J_per_m2": 0.82, "work_function_eV": [2.03, 1.89], "mean_tensile_surface_stress_averaged_over_directions_N_per_m": 2.6, "outer_atoms_move_out_from_slab_middle_A": [{"N": -0.02}, {"La": -0.07, "N": -0.21}]}, "structure": {"cell": {"a": 3.725, "c": 20.061}, "sites": [["La", "2a", 0, 0, 0], ["La", "4e", 0, 0, 0.3674], ["Co", "4d", 0, 0.5, 0.25], ["B", "4e", 0, 0, 0.2011], ["N", "2b", 0, 0, 0.5], ["N", "4e", 0, 0, 0.1271]], "relaxed_in": "r²SCAN", "starting_structure": "a calculated one from the Alexandria database", "slab": {"atoms": 20, "thickness_A": 20.1, "surface_cell": {"a": 3.72, "b": 3.72, "gamma": 90.0}}}, "ground_state": {"method": "r²SCAN", "program": "dft", "energy_above_hull_meV_per_atom": 23, "magnetic_order": "none"}, "notes_on_the_results": {"notes": ["The cut breaks 28.8 La–La (3.74 Å) and 14.4 La–N (2.55 to 2.66 Å) bonds per nm², for the two new faces together."]}, "run_times": {"this_property": ["The learned potential PET-OMat, first guess at the structure, which DFT may not use (10 atoms): 10 s on 4 vCPUs (Intel Xeon).", "The learned potential PET-OMat, screening and relaxations of candidate slabs, 3 runs (at most 112 atoms): from 2.0 min (1 face) to 6.0 min (13 faces) on 16 vCPUs (AMD EPYC), summing to 10 min.", "r²SCAN relaxation in a fixed cell, 5 runs (cell with vacuum): from 22 s (20 atoms, 100 k-points, 5 steps) to 3.6 min (60 atoms, 20 k-points, 5 steps) on 16 vCPUs (Intel Xeon), summing to 10 min.", "r²SCAN single point, 10 runs: from 29 s (20 atoms, 225 k-points, cell with vacuum) to 3.8 min (80 atoms, 33 k-points, cell with vacuum) on 16 vCPUs (Intel Xeon), summing to 16 min.", "Together these used 9.8 vCPU-hours.", "These runs were for 5 cuts of its faces together."]}}